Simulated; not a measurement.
{"formula": "Zr3Cu2AuAl3", "space_group": "P-62m", "property": "orbital make-up of the electronic states", "method": {"name": "r²SCAN, with Löwdin's projections of the states", "program": "our DFT code", "known_error": "In our tests on 61 crystals, our DFT code and VASP agreed within 0.05 eV on a centre and 1 point on a share nine times in ten, but another choice of orbitals often changes a share by 10 to 60% of itself, and typically moves a centre by 0.1 eV, or by 0.3 for an early metal's d and 0.7 for a metal's p."}, "notes": ["Our DFT code projects the states on free atoms' orbitals, made orthogonal by Löwdin's method, and our own script averages over energy, so counts and shares are approximate.", "A shell's centre is the mean energy of the middle 80% of its filled states, over all its element's atoms, and its marks are the means around their 10% and 90% points. Its count includes its share of the bonds, so a formally empty shell has one too.", "Energies are from the Fermi level, and states are counted down to −12 eV, or −17 for Zr 4d and Al 3p. A shell may have gaps between its marks, so its centre is a mean and needn't be a level. Weight in a distant band can pull a mark far out, and the centre too.", "Densities of states are of both spins, and are converged to about 5%, except beside narrow peaks and in dips. Those at the Fermi level are averaged over about 0.1 eV, so beside a steep edge they take in its tail.", "The rest of the states lies in shells that aren't named, such as most elements' outer s, or in no orbital, as between the atoms. Most metals' empty p shells aren't projected on, so their neighbours' counts and shares take in part of that weight.", "These states are calculated without spin–orbit coupling, which would split Au 5d."], "structure": {"cell": {"a": 6.627, "c": 4.074}, "sites": [["Zr", "3f", 0.4267, 0, 0], ["Cu", "2d", "1/3", "2/3", 0.5], ["Au", "1a", 0, 0, 0], ["Al", "3g", 0.7449, 0, 0.5]], "relaxed_in": "r²SCAN", "starting_structure": "a calculated one from the Open Quantum Materials Database"}, "values": {"filled_shells": {"Zr 4d": {"electrons_per_atom": 3.1, "centre_eV": -2.09, "lower_mark_eV": -5.4, "upper_mark_eV": -0.4}, "Cu 3d": {"electrons_per_atom": 9.6, "centre_eV": -3.66, "lower_mark_eV": -4.1, "upper_mark_eV": -2.8}, "Au 5d": {"electrons_per_atom": 9.4, "centre_eV": -6.51, "lower_mark_eV": -7.4, "upper_mark_eV": -5.0}, "Al 3p": {"electrons_per_atom": 2.6, "centre_eV": -3.21, "lower_mark_eV": -7.1, "upper_mark_eV": -0.8}}, "states_at_the_fermi_level_per_eV_per_atom": 0.3, "mean_states_per_eV_per_atom_in_ranges_from_the_fermi_level": {"−1.5 to 0 eV": 0.61, "−0.3 to 0 eV": 0.31, "0 to 0.3 eV": 0.37, "0 to 1.5 eV": 0.6}, "shares_at_the_fermi_level_percent": {"Zr 4d": 63, "Al 3p": 17, "Cu 3d": 9, "Au 5d": 1, "the rest": 9}, "states_at_the_fermi_level_per_eV_per_atom_of_its_element": {"Zr 4d": 0.58, "Cu 3d": 0.12, "Au 5d": 0.04, "Al 3p": 0.16}}, "ground_state": {"method": "r²SCAN", "program": "our DFT code", "energy_above_hull_meV_per_atom": 11, "magnetic_order": "none"}, "notes_on_the_results": {"notes": ["Within 1.5 eV of the Fermi level the density of states, per eV and atom and averaged over about 0.1 eV, is highest (0.92) at +0.55 eV. Within 1.5 eV of the Fermi level it is lowest (0.27) at −0.10 eV."]}, "run_times": {"this_property": ["Our DFT code, r²SCAN single point with density of states (9 atoms, 324 k-points, 2,304-point k-mesh for the density of states): 19 s on 16 vCPUs (AMD EPYC)."]}}